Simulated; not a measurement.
{"formula": "BaAuF6", "space_group": "C2/m", "property": "orbital make-up of the electronic states", "method": {"name": "r²SCAN, with Löwdin's projections of the states", "program": "our DFT code", "known_error": "In our tests on 61 crystals, our DFT code and VASP agreed within 0.05 eV on a centre and 1 point on a share nine times in ten, but another choice of orbitals often changes a share by 10 to 60% of itself, and typically moves a centre by 0.1 eV, or by 0.3 for an early metal's d and 0.7 for a metal's p."}, "notes": ["Our DFT code projects the states on free atoms' orbitals, made orthogonal by Löwdin's method, and our own script averages over energy, so counts and shares are approximate.", "A shell's centre is the mean energy of the middle 80% of its filled states, over all its element's atoms, and its marks are the means around their 10% and 90% points. Its count includes its share of the bonds, so a formally empty shell has one too.", "What a shell has below the lowest energy that is counted, as in the 2s bands of N, O and F, is left out, so its count can be short.", "Energies are from the valence-band top, and states are counted down to −12 eV, or −17 for Ba 5p. A shell may have gaps between its marks, so its centre is a mean and needn't be a level. Weight in a distant band can pull a mark far out, and the centre too.", "The shares of the highest filled and the lowest empty state are means over any states that are degenerate with them. Those within 0.3 eV can differ, since a flatter band nearby can outweigh that state.", "The rest of the states lies in shells that aren't named, such as most elements' outer s, or in no orbital, as between the atoms. Most metals' empty p shells aren't projected on, so their neighbours' counts and shares take in part of that weight.", "The empty d shell of Ba is projected on for the shares, and not for the counts.", "The d shell of Ba is wide enough to take in part of the neighbours' states, so its weight in the filled states can be too high.", "These states are calculated without spin–orbit coupling, which would split Au 5d and Ba 5p.", "The remaining notes are on the crystal's structure and ground state.", "r²SCAN can choose the wrong magnetic order, or give one to a crystal that really has none."], "caution": "The crystal's structure or ground state is in some doubt; see the notes after the results.", "structure": {"cell": {"a": 8.297, "b": 5.627, "c": 6.051, "beta": 103.25}, "sites": [["Ba", "2a", 0, 0, 0], ["Au", "2d", 0, 0.5, 0.5], ["F", "4i", 0.3349, 0, 0.1541], ["F", "8j", 0.1068, 0.2563, 0.3619]], "relaxed_in": "r²SCAN", "starting_structure": "a calculated one from the Alexandria database"}, "values": {"filled_shells": {"Ba 5p": {"electrons_per_atom": 6.0, "centre_eV": -10.0, "lower_mark_eV": -10.1, "upper_mark_eV": -8.8}, "Au 5d": {"electrons_per_atom": 8.3, "centre_eV": -4.35, "lower_mark_eV": -6.7, "upper_mark_eV": -0.9}, "F 2p": {"electrons_per_atom": 5.6, "centre_eV": -2.76, "lower_mark_eV": -5.6, "upper_mark_eV": -1.3}}, "shares_within_0.3_eV_of_the_valence_band_top_percent": {"F 2p": 57, "Au 5d": 37, "Ba 5d": 1, "the rest": 4}, "shares_within_0.3_eV_of_the_conduction_band_bottom_percent": {"F 2p": 52, "Au 5d": 42, "Ba 5d": 2, "the rest": 4}, "shares_of_the_highest_filled_state_percent": {"F 2p": 58, "Au 5d": 37, "Ba 5d": 1, "the rest": 4}, "shares_of_the_lowest_empty_state_percent": {"F 2p": 51, "Au 5d": 43, "Ba 5d": 2, "the rest": 4}}, "ground_state": {"method": "r²SCAN", "program": "our DFT code", "energy_above_hull_meV_per_atom": 113, "magnetic_order": "antiferromagnetic", "kind_of_order_is_decided_in_this_method": false}, "notes_on_the_results": {"notes": ["The highest energy at which Ba 5p holds most of the states is −9.88 eV, and the next band begins 2.65 eV above that.", "The remaining notes are on the crystal's structure and ground state.", "The crystal's relaxation moved far from the starting structure.", "Another structure of this formula, one from OQMD in space group P-1, lies 90 meV per atom below the crystal.", "The magnetic order is undecided, since the lowest states are too close to rank with confidence.", "The gap depends on the order: in r²SCAN and on the same k-points, another state, with a net moment of 1.0 μB per formula unit, has a gap that is 0.16 eV narrower.", "Without a U, the gap in r²SCAN of a compound with moments on an open d shell can be several times too narrow."]}, "run_times": {"this_property": ["Our DFT code, r²SCAN single point with density of states, 2 runs (16 atoms, 108 k-points, 720-point k-mesh for the density of states, spin-polarised): 62 to 64 s each on 16 vCPUs (AMD EPYC).", "Of these, the runs added for the analysis of the shells (methods run: r²SCAN) used 17 vCPU-minutes.", "Of these, the runs added for the analysis of the band edges (methods run: r²SCAN) used 17 vCPU-minutes.", "A calculation may also rest on runs that weren't added for it."]}}